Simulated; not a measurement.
{"formula": "La3Pt2Si2N3", "space_group": "I4/mmm", "property": "optical response and colour of a metal", "method": {"name": "r²SCAN", "program": "dft", "known_error": "In our tests on 21 metals, its reflectance near 633 nm missed the measured one by 4 percentage points in the median, but by 19 to 28 in copper, TiN and AuAl₂, and in an earlier test by 38 in VN."}, "notes": ["The spectrum is that of independent particles, without local fields or spin–orbit coupling. The free electrons' damping isn't calculated, but taken as 0.1 eV. The transitions between bands are smeared by 0.1 eV, and their lifetimes, which would smooth peaks and dips, are left out.", "A reflectance is a flat surface's at normal incidence, and the colour is that of its mirror reflection in daylight. They and ε are means over polarisations. The film is free-standing and has that mean ε, and the sunlight is AM1.5G. The sphere is far smaller than the wavelength, and a value for a range is a mean over photon energy. The dip is the lowest clear local minimum from 390 to 750 nm, and its place is only rough.", "r²SCAN misplaces the f levels of La, so the transitions from or to them are unreliable.", "The lowest plasmon is taken as the first energy at which ε₁ rises through zero with an ε₂ under 2, or under 5 if that zero is sharp. The strongest peak of energy loss can lie far higher. Over 8 eV ε₁ often grazes zero, so the plasmon can be many eV wide, and another zero could have counted. Its energy hasn't been tested against measurement."], "values": {"unscreened_plasma_energy_of_free_electrons_eV": 3.39, "least_unscreened_plasma_energy_over_polarisations_eV": 2.97, "polarisation_of_plasmon_and_onset": "across c", "lowest_plasmon_eV": 12.3, "interband_onset_eV": null, "reflectance_percent": {"450 nm": 30, "550 nm": 31, "633 nm": 27, "650 nm": 26}, "permittivity_at_633_nm": {"ε1": 5.2, "ε2": 6.1}, "dip_in_reflectance": {"wavelength_nm": 660, "reflectance_percent": 26}, "interband_ε2": {"0.5 eV": 7.7, "0.75 eV": 7.8, "1 eV": 11, "1.25 eV": 10, "1.5 eV": 7.7, "2 eV": 6.0, "3 eV": 6.4, "5 eV": 6.4}, "colour_CIELAB": {"L*": 61, "a*": -3, "b*": 1, "C*": 3}, "sunlight_absorbed_by_an_opaque_piece_percent": 63, "daylight_through_a_10_nm_film_percent": 50, "width_of_hyperbolic_range_eV": 0.0, "absorption_of_a_small_sphere_in_water_um2_per_um3": {"400 to 700 nm": 14, "700 to 1350 nm": 11}, "mean_interband_ε2_from_800_to_2500_nm": 8.9}, "structure": {"cell": {"a": 3.922, "c": 22.356}, "sites": [["La", "2a", 0, 0, 0], ["La", "4e", 0, 0, 0.3861], ["Pt", "4d", 0, 0.5, 0.25], ["Si", "4e", 0, 0, 0.1867], ["N", "2b", 0, 0, 0.5], ["N", "4e", 0, 0, 0.1096]], "relaxed_in": "r²SCAN", "starting_structure": "a calculated one, made by putting other elements into a structure from the Materials Project or the Crystallography Open Database and relaxing it with the learned potential PET-OMat"}, "ground_state": {"method": "r²SCAN", "program": "dft", "energy_above_hull_meV_per_atom": 42, "magnetic_order": "none"}, "notes_on_the_results": {"notes": ["The free electrons' plasma energy is 3.39 eV (3.6 across c and 3.0 along c). The plasmon is given for light polarised across c, where the crystal conducts best. That polarisation's ε₁ first rises through zero at 1.24 eV, but with an ε₂ of 7.9 that is too damped to count as a plasmon. The lowest zero that is sharp, or has little loss, is the plasmon at 12.30 eV.", "Up to 8 eV, the mean ε₂ of the transitions between bands has local peaks of 11 at 1.0 eV and 7.9 at 4.1 eV. For light polarised across c, the ε₂ of the transitions between bands is already over 1 at 0.3 eV, the lowest energy that is looked at, so no onset is given. A clear window, in which it stays under 1 just above the plasmon, is looked for only where the plasmon lies under 5 eV.", "At 633 nm, by axis, ε is 4.9 + 4.0i across c and 5.7 + 10i along c. Depending on the polarisation, it reflects 22% across c and 37% along c, a contrast of 15 points.", "Between 0.5 and 5 eV, a small sphere of it in water absorbs with its most prominent peak at 1.72 eV, where its cross-section for each volume is 14 μm² per μm³ and ε is 2.5 + 5.7i for the polarisation that absorbs most. By 5 eV that cross-section has risen further, to 36. The sphere's plasmon needs ε₁ near −3.5 and a small ε₂.", "From 0.76 eV to 1.24 eV, ε₁ is negative for one polarisation and positive for another, and that is the widest of several such stretches. But to count as hyperbolic it has to be larger in size than ε₂ in both, and no such range is 0.05 eV wide. Within that stretch it comes nearest at 1.08 eV, where ε is −1.9 + 10i across c and 6.8 + 13i along c."]}, "run_times": {"this_property": ["r²SCAN single point with independent-particle optics (10 atoms, 400 k-points, 100-point k-mesh for the optics, 146 bands, k·p interpolation between the k-points): 89 s on 4 vCPUs (AMD EPYC)."]}}